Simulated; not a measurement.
{"formula": "Ce6Si4S17", "space_group": "P-1", "property": "relaxed structure and ground state", "method": {"name": "LDA", "program": "dft", "in_general": "The crystal is relaxed with density functional theory in a plane-wave PAW code, using LDA, the local density approximation, with spin. DFT starts from a learned potential's guess (PET-MAD or PET-OMat) where that lies near the starting structure, and from the starting structure too where the guess goes far. A few collinear magnetic orders are tried wherever a moment survives, and the relaxation keeps the starting symmetry unless such an order lowers it. All this is at 0 K, for perfectly ordered crystals, without zero-point energy, spin–orbit coupling, a Hubbard U or long-range dispersion forces.", "caveats": ["The ground state's runs didn't search the filling of the open d or f shell, so a state of lower energy, perhaps with a gap, may have been missed.", "Its PAW files were made for PBE, and in tests two programs' LDA formation energies typically differed by 0.01 eV per atom, and by 0.02 in oxides."]}, "notes": ["Ce's 4f electrons are in the valence. Functionals often place such levels poorly, and we haven't tested LDA on them."], "structure": {"cell": {"a": 8.694, "b": 9.745, "c": 13.976, "alpha": 81.91, "beta": 86.91, "gamma": 89.65}, "sites": [["Ce", "2i", 0.0212, 0.2669, 0.4596], ["Ce", "2i", 0.0811, 0.5813, 0.1655], ["Ce", "2i", 0.1066, 0.8849, 0.816], ["Ce", "2i", 0.316, 0.9169, 0.3401], ["Ce", "2i", 0.3709, 0.5696, 0.6744], ["Ce", "2i", 0.4523, 0.2403, -0.0002], ["Si", "2i", 0.2284, 0.9399, 0.0968], ["Si", "2i", 0.2544, 0.0029, 0.5846], ["Si", "2i", 0.2523, 0.5587, 0.9216], ["Si", "2i", 0.2722, 0.5591, 0.3926], ["S", "2i", 0.0004, 0.8715, 0.1107], ["S", "2i", 0.0112, 0.9963, 0.6222], ["S", "2i", 0.0355, 0.6471, 0.9508], ["S", "2i", 0.0701, 0.6459, 0.7218], ["S", "2i", 0.0944, 0.7003, 0.3451], ["S", "2i", 0.1829, 0.4806, 0.5343], ["S", "2i", 0.2446, 0.1207, 0.1659], ["S", "2i", 0.2606, 0.3806, 0.8483], ["S", "2i", 0.2972, 0.8077, 0.5387], ["S", "2i", 0.2958, 0.4072, 0.3005], ["S", "2i", 0.3156, 0.1404, 0.4596], ["S", "2i", 0.324, 0.9828, 0.9524], ["S", "2i", 0.3424, 0.5006, 0.0589], ["S", "2i", 0.3621, 0.0307, 0.7104], ["S", "2i", 0.364, 0.7808, 0.1695], ["S", "2i", 0.3886, 0.7153, 0.8357], ["S", "2i", 0.485, 0.6596, 0.392]], "relaxed_in": "LDA", "starting_structure": "a measured one from the Crystallography Open Database", "before_relaxation": {"space_group": "P-1", "cell": {"a": 8.958, "b": 10.002, "c": 14.265, "alpha": 82.19, "beta": 86.89, "gamma": 89.51}, "sites": [["Ce", "2i", 0.0225, 0.2687, 0.4591], ["Ce", "2i", 0.0816, 0.5789, 0.1666], ["Ce", "2i", 0.1061, 0.8846, 0.8183], ["Ce", "2i", 0.3303, 0.9135, 0.3421], ["Ce", "2i", 0.372, 0.569, 0.6733], ["Ce", "2i", 0.4467, 0.2395, 0.0006], ["Si", "2i", 0.2311, 0.9382, 0.0987], ["Si", "2i", 0.25, 0, 0.5846], ["Si", "2i", 0.2513, 0.559, 0.9227], ["Si", "2i", 0.2735, 0.5567, 0.3949], ["S", "2i", 0.0097, 0.8719, 0.1133], ["S", "2i", 0.0137, 0.9964, 0.6229], ["S", "2i", 0.0422, 0.6473, 0.9524], ["S", "2i", 0.0718, 0.6453, 0.721], ["S", "2i", 0.1059, 0.7, 0.346], ["S", "2i", 0.1841, 0.4821, 0.5327], ["S", "2i", 0.2477, 0.1134, 0.1681], ["S", "2i", 0.2585, 0.3851, 0.8502], ["S", "2i", 0.2946, 0.8095, 0.5402], ["S", "2i", 0.2972, 0.4107, 0.3047], ["S", "2i", 0.3117, 0.1351, 0.4627], ["S", "2i", 0.3215, 0.9808, 0.9572], ["S", "2i", 0.3407, 0.5015, 0.0567], ["S", "2i", 0.3555, 0.0297, 0.7074], ["S", "2i", 0.3674, 0.7844, 0.1666], ["S", "2i", 0.3855, 0.7114, 0.8395], ["S", "2i", 0.4818, 0.652, 0.3981]]}}, "values": {"volume_Å3_per_atom": 21.68, "density_g_per_cm3": 4.25, "formation_energy_eV_per_atom": -1.418, "band_gap_eV": 0.0, "magnetic_order": "ferromagnetic", "net_spin_moment_μB_per_formula_unit": 6.0, "largest_atomic_spin_moment_μB": 0.97}, "measured": ["Measured at an unlisted temperature: a = 8.958 Å, b = 10.002 Å, c = 14.265 Å, α = 82.19°, β = 86.89° and γ = 89.51° (Gauthier et al., Chemistry of Materials 15, 828, 2003; COD 4002576). The relaxed volume is 7.4% smaller. In the measured cell, the relaxed fractional coordinates put every atom within 0.14 Å of its measured place."], "notes_on_the_results": {"notes": ["Relaxed Ce₆Si₄S₁₇: space group P-1, 54 atoms in the primitive cell, 21.68 Å³ per atom, 4.25 g/cm³", "Neighbours: Ce1 and Ce2 have 9 S at 2.72 to 3.33 Å. Ce3, Ce4 and Ce6 have 8 S at 2.81 to 3.09 Å. Ce5 has 7 S at 2.79 to 2.95 Å. Si1, Si2, Si3 and Si4 have 4 S at 2.09 to 2.15 Å [SiS₄ tetrahedron, angles 101 to 118°]. S1, S11, S14 and S17 have 1 Si at 2.09 to 2.10 Å and 2 Ce at 2.80 to 2.93 Å. S2 has 1 Si at 2.15 Å and 4 Ce at 2.93 to 3.23 Å. S3, S5, S6, S7, S8, S9, S12, S13, S15 and S16 have 1 Si at 2.11 to 2.13 Å and 3 Ce at 2.81 to 3.15 Å. S4 has 4 Ce at 2.72 to 2.86 Å. S10 has 1 Si at 2.10 Å and 3 Ce (1 at 2.95, 1 at 3.06 and 1 at 3.33 Å). The shortest Ce–Si distance is 3.46 Å.", "Formation energy: −1.418 eV per atom, from fcc Ce (space group Fm-3m), Si (space group Fd-3m) and orthorhombic S₈ (space group Fddd).", "Magnetism: ferromagnetic, with a net moment of 6.00 μB per formula unit (μ₀M = 0.119 T). The pairs that S bridges at over 140° are Ce–S–Ce at 5.41 to 5.86 Å (140 to 155°). The moments within atomic spheres, whose radii are about 0.4 of each atom's shortest bond and so grow with it, are Ce1 0.86, Ce2 0.93, Ce3 0.91, Ce4 0.95, Ce5 0.92, Ce6 0.97 μB.", "This is the lowest state found from 53 collinear starts. On the structure relaxed from parallel spins, rougher runs with fewer k-points give the states these energies in meV per Ce, by the share of pairs that are opposed: parallel with another filling of the orbitals, −13.8; none of Ce1–Ce5 at 4.18 Å, none of Ce3–Ce5 at 4.45 Å, none of Ce6–Ce6 at 4.75 Å, half of Ce2–Ce6 at 4.77 Å, half at 5.30 Å, none of Ce2–Ce3 at 5.34 Å and none of Ce4–Ce5 at 5.41 Å, −6.6; none of Ce1–Ce5 at 4.18 Å, none of Ce3–Ce5 at 4.45 Å, all of Ce6–Ce6 at 4.75 Å, half of Ce2–Ce6 at 4.77 Å, half at 5.30 Å, none of Ce2–Ce3 at 5.34 Å and none of Ce4–Ce5 at 5.41 Å, −5.8; parallel, 0. With the full k-points, and relaxed only where that promised a gain, the best other state (none of Ce1–Ce5 at 4.18 Å, all of Ce3–Ce5 at 4.45 Å, none of Ce6–Ce6 at 4.75 Å, none of Ce2–Ce6 at 4.77 Å, none at 5.30 Å, all of Ce2–Ce3 at 5.34 Å and none of Ce4–Ce5 at 5.41 Å) lies 17.5 meV per Ce higher. The list leaves out further states, from −5.2 up.", "Band gap (LDA): none, or under 0.05 eV, as the valence and conduction bands touch or nearly do. The density of states at the Fermi level, averaged over about 0.1 eV, is 2.69 per eV per atom. Its spin polarisation is 100%, in favour of the majority spin. It is a half-metal: the minority spin has a gap of 2.23 eV, with the Fermi level 1.82 eV above the gap's lower edge."]}, "run_times": {"this_calculation": ["The learned potential PET-MAD, first guess at the structure, which DFT may not use (54 atoms): 14 s on 4 vCPUs (Intel Xeon).", "LDA single point, 2 runs (54 atoms): 44 s (32 k-points, light settings) and 9.4 min (12 k-points, spin-polarised) on 16 vCPUs (AMD EPYC).", "LDA single point, 57 runs (spin-polarised): from 13 min (54 atoms, 36 k-points, light settings) to 3.6 h (108 atoms, 16 k-points, light settings) on 32 vCPUs, summing to 41 h.", "LDA relaxation, with its SCF unconverged (54 atoms, 36 k-points, spin-polarised): 9.6 min on 16 vCPUs (AMD EPYC).", "LDA relaxation (54 atoms, 36 k-points, spin-polarised, 8 steps): 2.4 h on 32 vCPUs (AMD EPYC).", "LDA single point, with its SCF unconverged, 57 runs (spin-polarised): from 6.2 min (54 atoms, 32 k-points, light settings) to 55 min (54 atoms, 96 k-points) on 16 vCPUs, summing to 14 h.", "LDA single point, with its SCF unconverged, 2 runs (108 atoms, 48 k-points, spin-polarised): 71 min to 2.1 h each on 32 vCPUs (AMD EPYC).", "LDA single point, out of memory (108 atoms, 48 k-points, spin-polarised): 2 s on 32 vCPUs (AMD EPYC).", "LDA single point with band energies, with its SCF unconverged, 3 runs (54 atoms, 80 k-points, spin-polarised): from 49 min (bands at 47 k-points) to 74 min (bands at 100 k-points) on 16 vCPUs, summing to 2.9 h.", "LDA single point with band energies (54 atoms, 80 k-points, bands at 100 k-points, spin-polarised): 77 min on 16 vCPUs (AMD EPYC).", "LDA single point with band energies (54 atoms, 80 k-points, bands at 47 k-points, spin-polarised): 46 min on 32 vCPUs (AMD EPYC).", "Together these used 1823 vCPU-hours."]}}